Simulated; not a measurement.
{"formula": "TiWMn2", "space_group": "P4/mmm", "property": "orbital make-up of the electronic states", "method": {"name": "r²SCAN, with Löwdin's projections of the states", "program": "our DFT code", "known_error": "In our tests on 61 crystals, our DFT code and VASP agreed within 0.05 eV on a centre and 1 point on a share nine times in ten, but another choice of orbitals often changes a share by 10 to 60% of itself, and typically moves a centre by 0.1 eV, or by 0.3 for an early metal's d and 0.7 for a metal's p."}, "notes": ["Our DFT code projects the states on free atoms' orbitals, made orthogonal by Löwdin's method, and our own script averages over energy, so counts and shares are approximate.", "A shell's centre is the mean energy of the middle 80% of its filled states, over all its element's atoms, and its marks are the means around their 10% and 90% points. Its count includes its share of the bonds, so a formally empty shell has one too.", "Energies are from the Fermi level, and states are counted down to −12 eV, or −17 for Ti 3d and W 5d. A shell may have gaps between its marks, so its centre is a mean and needn't be a level. Weight in a distant band can pull a mark far out, and the centre too.", "Densities of states are of both spins, and are converged to about 5%, except beside narrow peaks and in dips. Those at the Fermi level are averaged over about 0.1 eV, so beside a steep edge they take in its tail.", "The rest of the states lies in shells that aren't named, such as most elements' outer s, or in no orbital, as between the atoms. Most metals' empty p shells aren't projected on, so their neighbours' counts and shares take in part of that weight.", "These states are calculated without spin–orbit coupling, which would split W 5d."], "caution": "The crystal's structure or ground state is in some doubt; see the notes after the results.", "values": {"filled_shells": {"Ti 3d": {"electrons_per_atom": 2.9, "centre_eV": -2.19, "lower_mark_eV": -4.2, "upper_mark_eV": -0.9}, "W 5d": {"electrons_per_atom": 5.0, "centre_eV": -3.18, "lower_mark_eV": -4.7, "upper_mark_eV": -1.5}, "Mn 3d": {"electrons_per_atom": 6.0, "centre_eV": -1.93, "lower_mark_eV": -3.8, "upper_mark_eV": -0.7}}, "states_at_the_fermi_level_per_eV_per_atom": 0.23, "mean_states_per_eV_per_atom_in_ranges_from_the_fermi_level": {"−1.5 to 0 eV": 1.14, "−0.3 to 0 eV": 0.27, "0 to 0.3 eV": 0.24, "0 to 1.5 eV": 1.07}, "shares_at_the_fermi_level_percent": {"Mn 3d": 45, "W 5d": 16, "Ti 3d": 13, "the rest": 26}, "states_at_the_fermi_level_per_eV_per_atom_of_its_element": {"Ti 3d": 0.12, "W 5d": 0.15, "Mn 3d": 0.21}}, "structure": {"cell": {"a": 4.196, "c": 2.962}, "sites": [["Ti", "1a", 0, 0, 0], ["W", "1c", 0.5, 0.5, 0], ["Mn", "2e", 0, 0.5, 0.5]], "relaxed_in": "r²SCAN", "starting_structure": "a calculated one from the Open Quantum Materials Database"}, "ground_state": {"method": "r²SCAN", "program": "our DFT code", "energy_above_hull_meV_per_atom": 44, "magnetic_order": "none"}, "notes_on_the_results": {"notes": ["Within 1.5 eV of the Fermi level the density of states, per eV and atom and averaged over about 0.1 eV, is highest (2.81) at +1.25 eV. Within 1.5 eV of the Fermi level it is lowest (0.23) at +0.05 eV.", "The remaining notes are on the crystal's structure and ground state.", "Another structure of this formula, one from the Materials Project in space group Fm-3m, lies 18 meV per atom below the crystal."]}, "run_times": {"this_property": ["Our DFT code, r²SCAN single point with density of states (4 atoms, 972 k-points, 5,632-point k-mesh for the density of states): 20 s on 4 vCPUs (AMD EPYC)."]}}